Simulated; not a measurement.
{"formula": "AsOF", "space_group": "P2_1", "property": "relaxed structure and formation energy", "method": {"name": "r²SCAN+rVV10", "program": "dft", "known_error": "On crystals of molecules or chains in our tests, it missed measured formation enthalpies by 0.07 eV per atom and volumes by 3% on average; but in 131 F-rich crystals, r²SCAN+rVV10, mostly without a U, made every volume smaller than the measured one, by 6% on average. Its competing phases and elements may have used any of our builds. Put on one zero, their energies agreed within 0.13 meV per atom in nine of ten, but about one magnetic run in fifty ended in another state."}, "notes": ["The hull is built from a list of measured and predicted phases of these elements, in the same method. Most of those were relaxed by a learned potential and then loosely by DFT, which in a few left the potential's cell as it was.", "The formation energy is relative to grey As, O₂ molecules and F₂ molecules.", "The gap in r²SCAN+rVV10 is typically 20 to 30% too narrow, by our tests."], "values": {"formation_energy_eV_per_atom": -1.737, "energy_above_hull_meV_per_atom": 10, "cohesive_energy_eV_per_atom": 4.0, "band_gap_eV": 4.51, "gap_is_direct": false, "least_direct_gap_eV": 4.74, "density_g_per_cm3": 3.81, "volume_Å3_per_atom": 15.96, "magnetic_order": "none", "dimensions_of_bonding": 1, "is_polar": true, "nearest_neighbours_Å": {"As–F": 1.77, "As–O": 1.78}, "neighbours": {"As": "1 F at 1.77 Å and 2 O at 1.78 and 1.80 Å [AsFO₂ trigonal pyramid]", "O": "2 As at 1.78 and 1.80 Å (124° apart)", "F": "1 As at 1.77 Å"}, "lowest_mixture_of_other_formulas": [{"formula": "As2O3", "space_group": "P2_1/c", "share_of_atoms": 0.556, "formation_energy_eV_per_atom": -1.299, "structure_is_from": "the Materials Project"}, {"formula": "AsF3", "space_group": "Pna2_1", "share_of_atoms": 0.444, "formation_energy_eV_per_atom": -2.296, "structure_is_from": "the Materials Project"}], "energy_above_that_mixture_meV_per_atom": 5}, "structure": {"cell": {"a": 4.091, "b": 4.363, "c": 5.549, "beta": 104.79}, "sites": [["As", "2a", 0.165, 0, 0.2008], ["O", "2a", 0.1936, 0.6926, 0.9973], ["F", "2a", 0.1056, 0.2955, 0.6533]], "relaxed_in": "r²SCAN+rVV10", "before_relaxation": {"source": "a calculated one from the Alexandria database", "space_group": "P1", "cell": {"a": 4.275, "b": 4.62, "c": 5.629, "alpha": 89.57, "beta": 87.69, "gamma": 87.92}, "sites": [["As", "1a", 0, 0, 0], ["As", "1a", 0.2389, 0.4904, 0.3568], ["O", "1a", 0.2853, 0.1549, 0.1945], ["O", "1a", 0.9519, 0.6659, 0.1636], ["F", "1a", 0.3102, 0.8616, 0.7996], ["F", "1a", 0.9317, 0.37, 0.5605]]}}, "notes_on_the_results": {"notes": ["DFT reaches this structure both by itself and after a learned potential has taken the relaxation's first steps. No distortion of lower symmetry was looked for, except any that an order of spins or orbitals brings, so the crystal may be unstable against one.", "The crystal's relaxation began in space group P1 with 6 atoms in the primitive cell, and ended within 0.03 Å of the higher symmetry of space group P2_1.", "Through its 2 O and 1 F, As shares corners with 2 As (As–O–As 124°).", "The strongest bonds, judged by their lengths, form chains, and the shortest contact between those is F–F at 2.77 Å.", "The crystal lies 10 meV per atom above another structure of this formula, one from Alexandria in space group Cc. That structure has a formation energy of −1.747 eV per atom and 15.8 Å³ per atom, and is listed with 6 atoms in its primitive cell. On its own mesh of k-points, that structure's gap is 4.6 eV in r²SCAN+rVV10.", "No moments survive from a start with parallel spins.", "The band gap is indirect, from a point near k = (0.4, 0, −0.25) to Γ. The least direct gap lies at Γ. Here k is in the reciprocal axes of the conventional cell."]}, "run_times": {"relaxation_and_ground_state": ["The learned potential PET-MAD, first guess at the structure, which DFT may not use (6 atoms): 12 s on 4 vCPUs (AMD EPYC).", "r²SCAN+rVV10 single point, 2 runs (6 atoms, spin-polarised): 13 s (80 k-points) and 15 s (90 k-points) on 4 vCPUs (AMD EPYC).", "r²SCAN+rVV10 relaxation, 3 runs (6 atoms): from 6 s (96 k-points, 2 steps) to 13 s (420 k-points, 2 steps) on 16 vCPUs, summing to 28 s.", "r²SCAN+rVV10 relaxation, 2 runs (6 atoms): 12 s (72 k-points, 5 steps) and 18 s (60 k-points, 9 steps) on 4 vCPUs (AMD EPYC).", "r²SCAN+rVV10 single point with band energies (6 atoms, 96 k-points, bands at 315 k-points): 6 s on 16 vCPUs (AMD EPYC).", "r²SCAN+rVV10 single point with band energies (6 atoms, 96 k-points, bands at 22 k-points): 10 s on 4 vCPUs (AMD EPYC).", "Together these used 14 vCPU-minutes."]}}